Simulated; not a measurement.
{"formula": "CrCo2Ni9", "space_group": "P4/mmm", "property": "electric field gradients and quadrupole couplings", "method": {"name": "r²SCAN", "program": "our DFT code", "known_error": "In our tests on 74 crystals, none a known magnet or with a U, 83 quadrupole couplings lay typically 10% from the measured ones, but small ones can be far off, and in four salts with nearly degenerate d orbitals Fe's Mössbauer splittings were mostly 1.6 to 3 times too large."}, "notes": ["The gradients are for atoms at rest. Vzz is the tensor's principal value of largest size. A coupling is the size of eQVzz/h, for the isotope's tabulated quadrupole moment Q (Stone, IAEA, INDC(NDS)-0833, 2021). A site's number counts its element's sites in the structure's order.", "The gradient at Ni1, Ni2, Ni3 and Ni4 is less sure than the known error says. In our repeats of gradients over 0.3 × 10²¹ V/m² that passed our other checks, our DFT code's and VASP's sizes differed by over a quarter at 17 of 48 sites of Ni and 12 of 44 of Ir, against 4% of all others.", "The gradients are those of the magnetic state, whose order, uneven filling of the orbitals or slight distortion can give a site a gradient or an asymmetry that the structure's symmetry forbids. Where it makes a site's atoms differ, the largest is given. An NQR line leaves out the hyperfine field of that order, which would split it.", "The remaining notes are on the crystal's structure and ground state.", "r²SCAN puts the magnetic metals Cr, Fe and Co too low in energy beside many of their compounds, so one that has been made can seem unstable, most of all where that element is among its competing phases.", "r²SCAN can give a metal moments that are too large, or that the real one lacks, and can choose the wrong order."], "caution": "Some of these results are doubtful; see the notes after them.", "structure": {"cell": {"a": 3.488, "c": 10.647}, "sites": [["Cr", "1a", 0, 0, 0], ["Co", "2g", 0, 0, 0.3341], ["Ni", "1c", 0.5, 0.5, 0], ["Ni", "2e", 0, 0.5, 0.5], ["Ni", "2h", 0.5, 0.5, 0.3352], ["Ni", "4i", 0, 0.5, 0.1709]], "relaxed_in": "r²SCAN", "starting_structure": "a calculated one from the Alexandria database"}, "values": {"sites": {"Cr": {"Vzz_1e21_V_per_m2": -0.48, "asymmetry": 0.0, "isotope": "53Cr", "quadrupole_coupling_size_MHz": 1.75, "highest_NQR_line_MHz": 0.876}, "Co": {"Vzz_1e21_V_per_m2": -5.15, "asymmetry": 0.0, "Vzz_axis": "along c", "isotope": "59Co", "quadrupole_coupling_size_MHz": 52.3, "highest_NQR_line_MHz": 11.2}, "Ni1": {"Vzz_1e21_V_per_m2": 0.42, "asymmetry": 0.0, "isotope": "61Ni", "quadrupole_coupling_size_MHz": 1.63, "highest_NQR_line_MHz": 0.816}, "Ni2": {"Vzz_1e21_V_per_m2": -1.22, "asymmetry": 0.64, "isotope": "61Ni", "quadrupole_coupling_size_MHz": 4.8, "highest_NQR_line_MHz": 2.56}, "Ni3": {"Vzz_1e21_V_per_m2": -0.36, "asymmetry": 0.0, "isotope": "61Ni", "quadrupole_coupling_size_MHz": 1.39, "highest_NQR_line_MHz": 0.696}, "Ni4": {"Vzz_1e21_V_per_m2": -1.21, "asymmetry": 0.78, "isotope": "61Ni", "quadrupole_coupling_size_MHz": 4.76, "highest_NQR_line_MHz": 2.61}}}, "ground_state": {"method": "r²SCAN", "program": "our DFT code", "energy_above_hull_meV_per_atom": 35, "magnetic_order": "ferromagnetic"}, "notes_on_the_results": {"notes": ["By Löwdin's projections, Co's d orbitals hold 7.69 electrons, and dxy + dx²−y² − (dxz + dyz)/2 − dz² is −0.18, with z along the axis of Vzz. These counts move charge from anions to cations, so they compare only between sites with like neighbours, and to about 0.03 electron. A positive imbalance makes Vzz more positive, but uneven p orbitals, which aren't counted, often outweigh it.", "At Cr, Ni1, Ni2, Ni3 and Ni4, a coarser mesh of k-points may change the gradient by up to a quarter, or by 0.04 × 10²¹ V/m² where it is small."]}, "run_times": {"this_property": ["Our DFT code, r²SCAN single point with electric field gradients, 2 runs (12 atoms, spin-polarised): 67 s (726 k-points) and 1.9 min (1,352 k-points) on 16 vCPUs (Intel Xeon).", "Our DFT code, r²SCAN single point (12 atoms, 726 k-points, spin-polarised): 38 s on 16 vCPUs (AMD EPYC).", "Together these used 58 vCPU-minutes."]}}